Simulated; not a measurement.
{"formula": "ScF3", "space_group": "Pm-3m", "property": "relaxed structure and ground state", "method": {"name": "BEEF-vdW", "program": "VASP 6.6.1", "in_general": "The crystal is relaxed with density functional theory in VASP, a plane-wave PAW code, using BEEF-vdW, a nonlocal van der Waals functional that was trained on molecules, solids and surfaces, with spin. DFT starts from a learned potential's guess (PET-MAD or PET-OMat) where that lies near the starting structure, and from the starting structure too where the guess goes far. A few collinear magnetic orders are tried wherever a moment survives, and the relaxation keeps the starting symmetry unless such an order lowers it. All this is at 0 K, for perfectly ordered crystals, without zero-point energy, spin–orbit coupling or a Hubbard U. VASP gives the energies, forces and stresses, and our own optimiser moves the atoms and the cell, with the stress corrected for the finite cutoff."}, "structure": {"cell": {"a": 4.085}, "sites": [["Sc", "1a", 0, 0, 0], ["F", "3d", 0.5, 0, 0]], "relaxed_in": "BEEF-vdW", "starting_structure": "a measured one from the Crystallography Open Database", "before_relaxation": {"space_group": "Pm-3m", "cell": {"a": 4.012}, "sites": [["Sc", "1a", 0, 0, 0], ["F", "3d", 0.5, 0, 0]]}}, "values": {"volume_Å3_per_atom": 17.04, "density_g_per_cm3": 2.48, "formation_energy_eV_per_atom": -4.098, "band_gap_eV": 6.11, "least_direct_gap_eV": 6.62, "magnetic_order": "none"}, "measured": ["Measured at 300 K: a = 4.012 Å (Hu et al., Journal of the American Chemical Society, 2014; COD 4127282). The relaxed volume is 5.6% larger."], "notes_on_the_results": {"notes": ["Relaxed ScF₃: space group Pm-3m, 4 atoms in the primitive cell, 17.04 Å³ per atom, 2.48 g/cm³", "Neighbours: Sc has 6 F at 2.04 Å [ScF₆ octahedron]. F has 2 Sc at 2.04 Å (180° apart).", "Formation energy: −4.098 eV per atom, from hcp Sc (space group P6_3/mmc, ferromagnetic in BEEF-vdW, unlike the real metal) and F₂ molecules.", "Magnetism: no moments survive from a start with parallel spins.", "Band gap (BEEF-vdW): 6.11 eV, indirect, from R to Γ. The least direct gap is 6.62 eV, at Γ."]}, "run_times": {"this_calculation": ["VASP, BEEF-vdW single point, 2 runs (4 atoms): 26 s (5×5×5 k-mesh, spin-polarised, light settings) and 34 s (250 k-points) on 16 vCPUs (AMD EPYC).", "The learned potential PET-OMat, finite-difference Hessian to precondition DFT's relaxation (4 atoms): 9 s on 4 vCPUs (Intel Xeon).", "VASP, BEEF-vdW relaxation (4 atoms, 5×5×5 k-mesh, 3 steps): 33 s on 16 vCPUs (AMD EPYC).", "VASP, BEEF-vdW single point with band energies (4 atoms, 128 k-points, bands at 52 k-points): 37 s on 16 vCPUs (AMD EPYC).", "Together these used 35 vCPU-minutes."]}}